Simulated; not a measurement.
{"series": "Ions by the loss of C6H6 from Mo(C6H6)(CO)ₙ, in the gas", "what_changes": "the number of CO ligands, n", "about": "These values are gathered from the members' own records, and the series may have further members that aren't given here. A pair of members is compared in the methods that have both. The methods disagree on it if two put it in opposite orders, each by more than any stated margin, and it's otherwise too close to tell if one is within that margin. Signs are counted likewise. A percentage is null where the mean size is within the margin. Agreement between methods doesn't show that they're right.", "quantities": [{"quantity": "the threshold at 0 K of dissociative ionisation, in eV", "methods_and_checks": ["A threshold is the least energy that an electron has to bring for the parts at rest, with no barrier or resonance calculated, and a negative one means that the step gives out energy. Single points in PySCF, in a triple-zeta basis with diffuse functions (quadruple zeta for CCSD(T)), on ωB97X-D3(BJ) structures, with a shared spin–orbit shift and, unless the value is vertical, zero-point energy. A member may never have been made. Each ion has the lowest form that any start reached. Other isomers weren't searched for, and may lie lower. The check that follows covers only the members that are marked as within it. On 16 measured thresholds of dissociative ionisation (of halomethanes, three hydrides and three carbonyls), ωB97M-V is off by a mean of 0.25 eV (2.1%), which passes the limit of 3% that was set beforehand, as do its trends."], "members": [{"member": "e⁻ + Mo(C6H6) → Mo⁺ + C6H6 + 2 e⁻", "note": "CCSD(T) is unsure, since its triples move it by 0.94 eV for this value.", "ωB97M-V": 8.09, "PBE0-D3(BJ)": 8.13, "r²SCAN-D4": 8.17, "B2GP-PLYP-D3(BJ)": 8.52, "CCSD(T)": 8.39}, {"member": "e⁻ + Mo(C6H6)(CO) → Mo(CO)⁺ + C6H6 + 2 e⁻", "note": "ωB97M-V is 0.49 eV from CCSD(T) for this value, so the main value is unsure. CCSD(T) is unsure, since its triples move it by 1.10 eV for this value.", "ωB97M-V": 8.82, "PBE0-D3(BJ)": 9.01, "r²SCAN-D4": 9.11, "B2GP-PLYP-D3(BJ)": 9.48, "CCSD(T)": 9.31}, {"member": "e⁻ + Mo(C6H6)(CO)2 → Mo(CO)2⁺ + C6H6 + 2 e⁻", "note": "ωB97M-V lies 0.38 eV outside the other functionals' range for this value, so the main value is unsure. In smaller compounds of transition metals where it did so, CCSD(T) usually lay towards the others.", "ωB97M-V": 9.58, "PBE0-D3(BJ)": 9.97, "r²SCAN-D4": 10.16, "B2GP-PLYP-D3(BJ)": 10.41}, {"member": "e⁻ + Mo(C6H6)(CO)3 → Mo(CO)3⁺ + C6H6 + 2 e⁻", "ωB97M-V": 10.36, "PBE0-D3(BJ)": 10.63, "r²SCAN-D4": 10.7, "B2GP-PLYP-D3(BJ)": 11.12}], "agreement": {"margin": 0.05, "all methods": {"on_each_member's_sign": {"agree": 4, "disagree": 0}, "on_each_pair's_order": {"agree": 6, "disagree": 0}}, "PBE0-D3(BJ) against ωB97M-V": {"on_each_member's_sign": {"agree": 4, "disagree": 0}, "on_each_pair's_order": {"agree": 6, "disagree": 0}, "mean_difference": 0.223, "mean_absolute_difference_as_percent_of_the_mean_size": 2.4, "mean_absolute_difference_in_changes_between_members_as_percent_of_their_mean_size": 14.9}, "r²SCAN-D4 against ωB97M-V": {"on_each_member's_sign": {"agree": 4, "disagree": 0}, "on_each_pair's_order": {"agree": 6, "disagree": 0}, "mean_difference": 0.322, "mean_absolute_difference_as_percent_of_the_mean_size": 3.5, "mean_absolute_difference_in_changes_between_members_as_percent_of_their_mean_size": 20.5}, "B2GP-PLYP-D3(BJ) against ωB97M-V": {"on_each_member's_sign": {"agree": 4, "disagree": 0}, "on_each_pair's_order": {"agree": 6, "disagree": 0}, "mean_difference": 0.67, "mean_absolute_difference_as_percent_of_the_mean_size": 7.3, "mean_absolute_difference_in_changes_between_members_as_percent_of_their_mean_size": 17.2}, "CCSD(T) against ωB97M-V": {"on_each_member's_sign": {"agree": 2, "disagree": 0}, "on_each_pair's_order": {"agree": 1, "disagree": 0}, "mean_difference": 0.395, "mean_absolute_difference_as_percent_of_the_mean_size": 4.7, "mean_absolute_difference_in_changes_between_members_as_percent_of_their_mean_size": 26.0}}}, {"quantity": "the threshold at 0 K of dissociative attachment, with the electron on what remains, in eV", "methods_and_checks": ["A threshold is the least energy that an electron has to bring for the parts at rest, with no barrier or resonance calculated, and a negative one means that the step gives out energy. Single points in PySCF, in a triple-zeta basis with diffuse functions (quadruple zeta for CCSD(T)), on ωB97X-D3(BJ) structures, with a shared spin–orbit shift and, unless the value is vertical, zero-point energy. A member may never have been made. Each ion has the lowest form that any start reached. Other isomers weren't searched for, and may lie lower. Thresholds of attachment aren't checked against measurements."], "members": [{"member": "e⁻ + Mo(C6H6) → Mo⁻ + C6H6", "note": "CCSD(T) is unsure, since its triples move it by 0.66 eV for this value.", "ωB97M-V": 0.56, "PBE0-D3(BJ)": 0.59, "r²SCAN-D4": 0.37, "B2GP-PLYP-D3(BJ)": 0.99, "CCSD(T)": 0.61}, {"member": "e⁻ + Mo(C6H6)(CO) → Mo(CO)⁻ + C6H6", "note": "The methods disagree on the spin of Mo(CO)⁻: the doublet is lower in B2GP-PLYP-D3(BJ), by up to 0.11 eV. The relaxed Mo(CO)⁻ is taken as the quartet in every method. The double hybrid lies 0.66 eV outside the other functionals' range for this value. Either side may be wrong, as where one determinant describes a species badly. Its own record has more doubts.", "ωB97M-V": 1.82, "PBE0-D3(BJ)": 1.81, "r²SCAN-D4": 1.72, "B2GP-PLYP-D3(BJ)": 2.49, "CCSD(T)": 2.0}, {"member": "e⁻ + Mo(C6H6)(CO)2 → Mo(CO)2⁻ + C6H6", "ωB97M-V": 1.87, "PBE0-D3(BJ)": 1.62, "r²SCAN-D4": 1.45, "B2GP-PLYP-D3(BJ)": 1.94}, {"member": "e⁻ + Mo(C6H6)(CO)3 → Mo(CO)3⁻ + C6H6", "ωB97M-V": 1.57, "PBE0-D3(BJ)": 1.28, "r²SCAN-D4": 1.14, "B2GP-PLYP-D3(BJ)": 1.53}], "agreement": {"margin": 0.05, "all methods": {"on_each_member's_sign": {"agree": 4, "disagree": 0}, "on_each_pair's_order": {"agree": 5, "disagree": 0, "too_close_to_tell": 1}}, "PBE0-D3(BJ) against ωB97M-V": {"on_each_member's_sign": {"agree": 4, "disagree": 0}, "on_each_pair's_order": {"agree": 5, "disagree": 0, "too_close_to_tell": 1}, "mean_difference": -0.13, "mean_absolute_difference_as_percent_of_the_mean_size": 10.0, "mean_absolute_difference_in_changes_between_members_as_percent_of_their_mean_size": 28.7}, "r²SCAN-D4 against ωB97M-V": {"on_each_member's_sign": {"agree": 4, "disagree": 0}, "on_each_pair's_order": {"agree": 5, "disagree": 0, "too_close_to_tell": 1}, "mean_difference": -0.285, "mean_absolute_difference_as_percent_of_the_mean_size": 19.6, "mean_absolute_difference_in_changes_between_members_as_percent_of_their_mean_size": 29.2}, "B2GP-PLYP-D3(BJ) against ωB97M-V": {"on_each_member's_sign": {"agree": 4, "disagree": 0}, "on_each_pair's_order": {"agree": 5, "disagree": 0, "too_close_to_tell": 1}, "mean_difference": 0.282, "mean_absolute_difference_as_percent_of_the_mean_size": 20.8, "mean_absolute_difference_in_changes_between_members_as_percent_of_their_mean_size": 59.6}, "CCSD(T) against ωB97M-V": {"on_each_member's_sign": {"agree": 2, "disagree": 0}, "on_each_pair's_order": {"agree": 1, "disagree": 0}, "mean_difference": 0.115, "mean_absolute_difference_as_percent_of_the_mean_size": 9.7, "mean_absolute_difference_in_changes_between_members_as_percent_of_their_mean_size": 10.3}}}]}